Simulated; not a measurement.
{"series": "β-Hydride elimination from Et in AlEtZ2, in the gas", "what_changes": "the ligand Z, which stays", "about": "These values are gathered from the members' own records, and the series may have further members that aren't given here. A pair of members is compared in the methods that have both. The methods disagree on it if two put it in opposite orders, each by more than any stated margin, and it's otherwise too close to tell if one is within that margin. Signs are counted likewise. A percentage is null where the mean size is within the margin. Agreement between methods doesn't show that they're right.", "quantities": [{"quantity": "the reaction's enthalpy at 298 K, in kJ/mol", "methods_and_checks": ["Single points, in Gaussian bases, on PBE0-D3(BJ) structures, with shared vibrational and spin–orbit terms. CCSD(T) is in a triple-zeta basis, with MP2's correction to quadruple zeta. A member may never have been made. The check that follows covers only the members that are marked as within it. On 16 measured enthalpies of reductive elimination (of H2, CH4, SiH4 or a halogen, mostly from groups 13 and 14), ωB97M-V is off by a mean of 11 kJ/mol (3.7%), and passes the marks that were set beforehand."], "members": [{"member": "AlH2Et (Z = H)", "ωB97M-V": 120.9, "PBE0-D3(BJ)": 134.9, "r²SCAN-D4": 127.7, "ωB97M(2)": 120.1, "CCSD(T)": 114.4}, {"member": "AlMe2Et (Z = Me)", "ωB97M-V": 120.6, "PBE0-D3(BJ)": 134.1, "r²SCAN-D4": 126.8, "ωB97M(2)": 120.0, "CCSD(T)": 115.0}, {"member": "AlEt3 (Z = Et)", "ωB97M-V": 120.7, "PBE0-D3(BJ)": 134.1, "r²SCAN-D4": 126.9, "ωB97M(2)": 120.1, "CCSD(T)": 115.3}, {"member": "AlEtCl2 (Z = Cl)", "ωB97M-V": 130.3, "PBE0-D3(BJ)": 144.6, "r²SCAN-D4": 136.7, "ωB97M(2)": 130.0, "CCSD(T)": 123.7}], "agreement": {"margin": 4.0, "all methods": {"on_each_member's_sign": {"agree": 4, "disagree": 0}, "on_each_pair's_order": {"agree": 3, "disagree": 0, "too_close_to_tell": 3}}, "PBE0-D3(BJ) against ωB97M-V": {"on_each_member's_sign": {"agree": 4, "disagree": 0}, "on_each_pair's_order": {"agree": 3, "disagree": 0, "too_close_to_tell": 3}, "mean_difference": 13.8, "mean_absolute_difference_as_percent_of_the_mean_size": 11.2, "mean_absolute_difference_in_changes_between_members_as_percent_of_their_mean_size": 10.9}, "r²SCAN-D4 against ωB97M-V": {"on_each_member's_sign": {"agree": 4, "disagree": 0}, "on_each_pair's_order": {"agree": 3, "disagree": 0, "too_close_to_tell": 3}, "mean_difference": 6.4, "mean_absolute_difference_as_percent_of_the_mean_size": 5.2, "mean_absolute_difference_in_changes_between_members_as_percent_of_their_mean_size": 6.8}, "ωB97M(2) against ωB97M-V": {"on_each_member's_sign": {"agree": 4, "disagree": 0}, "on_each_pair's_order": {"agree": 3, "disagree": 0, "too_close_to_tell": 3}, "mean_difference": -0.575, "mean_absolute_difference_as_percent_of_the_mean_size": 0.5, "mean_absolute_difference_in_changes_between_members_as_percent_of_their_mean_size": 5.1}, "CCSD(T) against ωB97M-V": {"on_each_member's_sign": {"agree": 4, "disagree": 0}, "on_each_pair's_order": {"agree": 3, "disagree": 0, "too_close_to_tell": 3}, "mean_difference": -6.03, "mean_absolute_difference_as_percent_of_the_mean_size": 4.9, "mean_absolute_difference_in_changes_between_members_as_percent_of_their_mean_size": 15.4}}}, {"quantity": "the saddle point's enthalpy over the separate reactants at 298 K, in kJ/mol", "methods_and_checks": ["Single points, in Gaussian bases, on PBE0-D3(BJ) structures, with shared vibrational and spin–orbit terms. CCSD(T) is in a triple-zeta basis, with MP2's correction to quadruple zeta. A member may never have been made. The check that follows covers only the members that are marked as within it. A check on 9 measured activation energies (of β-hydride elimination from alkyls of B, Al and Ga, and of the decay of SiH4, Si2H6 and GeH4) missed its marks, as only 5 gave a saddle in PBE0. With ωB97M-V added for such saddles, 9 of the same cases give one, and ωB97M-V is off by a mean of 10 kJ/mol (6.3%), and most on Si2H6, whose saddle lies under its products. Its changes between like molecules are 83% off, and too few are clear for a verdict."], "members": [{"member": "AlH2Et (Z = H)", "note": "It's within the check. In enthalpy the saddle lies below the separate products, so parting those takes more than this barrier.", "ωB97M-V": 119.1, "PBE0-D3(BJ)": 111.4, "r²SCAN-D4": 99.2, "ωB97M(2)": 124.4, "CCSD(T)": 122.2}, {"member": "AlMe2Et (Z = Me)", "note": "It's within the check.", "ωB97M-V": 129.4, "PBE0-D3(BJ)": 122.8, "r²SCAN-D4": 111.1, "ωB97M(2)": 133.9, "CCSD(T)": 131.8}, {"member": "AlEt3 (Z = Et)", "note": "It's within the check.", "ωB97M-V": 123.7, "PBE0-D3(BJ)": 117.5, "r²SCAN-D4": 105.6, "ωB97M(2)": 128.3, "CCSD(T)": 125.9}, {"member": "AlEtCl2 (Z = Cl)", "note": "It's within the check.", "ωB97M-V": 154.5, "PBE0-D3(BJ)": 148.1, "r²SCAN-D4": 137.6, "ωB97M(2)": 159.7, "CCSD(T)": 157.5}], "agreement": {"margin": 4.0, "all methods": {"on_each_member's_sign": {"agree": 4, "disagree": 0}, "on_each_pair's_order": {"agree": 5, "disagree": 0, "too_close_to_tell": 1}}, "PBE0-D3(BJ) against ωB97M-V": {"on_each_member's_sign": {"agree": 4, "disagree": 0}, "on_each_pair's_order": {"agree": 6, "disagree": 0}, "mean_difference": -6.73, "mean_absolute_difference_as_percent_of_the_mean_size": 5.1, "mean_absolute_difference_in_changes_between_members_as_percent_of_their_mean_size": 4.2}, "r²SCAN-D4 against ωB97M-V": {"on_each_member's_sign": {"agree": 4, "disagree": 0}, "on_each_pair's_order": {"agree": 6, "disagree": 0}, "mean_difference": -18.3, "mean_absolute_difference_as_percent_of_the_mean_size": 13.9, "mean_absolute_difference_in_changes_between_members_as_percent_of_their_mean_size": 8.2}, "ωB97M(2) against ωB97M-V": {"on_each_member's_sign": {"agree": 4, "disagree": 0}, "on_each_pair's_order": {"agree": 5, "disagree": 0, "too_close_to_tell": 1}, "mean_difference": 4.9, "mean_absolute_difference_as_percent_of_the_mean_size": 3.7, "mean_absolute_difference_in_changes_between_members_as_percent_of_their_mean_size": 2.7}, "CCSD(T) against ωB97M-V": {"on_each_member's_sign": {"agree": 4, "disagree": 0}, "on_each_pair's_order": {"agree": 5, "disagree": 0, "too_close_to_tell": 1}, "mean_difference": 2.68, "mean_absolute_difference_as_percent_of_the_mean_size": 2.0, "mean_absolute_difference_in_changes_between_members_as_percent_of_their_mean_size": 2.9}}}]}